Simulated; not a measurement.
{"formula": "Pb3BiV3O12", "space_group": "Cc", "property": "each d shell's own U and V, and the gap and moments with them", "method": {"name": "linear response for U and V in r²SCAN, starting from the crystal as relaxed in r²SCAN", "program": "dft", "settings": {"element": "V"}, "run_in": "r²SCAN+U+V", "as_run": ["The DFT code calculated U and V by linear response in r²SCAN, without spin and with no atom moved, and repeated that until they were self-consistent."], "by_quantity": ["band gap: r²SCAN with its own U and V"], "in_general": "U, the repulsion within a d shell, and V, that with the ligands' p shells, come from their occupations' response to shifted levels, self-consistently in r²SCAN, on the ground state's structure and magnetic order. A U belongs to its functional and orbitals, here the 2+ ions'. Gaps missed measured ones by 0.4 eV on average in chlorides, bromides and chalcogenides, and 1 in oxides. MnF₂'s is over 3 eV too narrow. The DFT code calculates the states, their responses and each U and V. Our own scripts take means, gaps and orbitals' shares from its outputs, and the middle of any V that it gives only as a range.", "caveats": ["U and V are calculated, but the orbitals on which they act were chosen here partly for giving gaps nearer to some measured ones, perhaps including this crystal's.", "The real crystal is cubic, with Pb and Bi mixed on one site. This is an ordered model of it."]}, "notes": ["The DFT code calculated U and V by linear response in r²SCAN, without spin and with no atom moved, and repeated that until they were self-consistent."], "values": {"mean_U_by_linear_response_in_r²SCAN_in_eV": 6.76, "mean_V_to_the_ligands_by_linear_response_in_r²SCAN_in_eV": 1.63, "band_gap_by_r²SCAN+U+V_in_eV": 3.75, "band_gap_by_r²SCAN+U_with_its_own_U_and_no_V_in_eV": 3.3, "largest_moment_of_an_atom_by_r²SCAN+U+V_in_μB": 0}, "structure": {"cell": {"a": 10.793, "b": 15.259, "c": 9.339, "beta": 125.29}, "sites": [["Pb", "4a", 0, -0.0011, 0], ["Pb", "4a", 0.0828, 0.4217, 0.3463], ["Pb", "4a", 0.0958, 0.2506, 0.6848], ["Bi", "4a", 0.3375, 0.1646, 0.3456], ["V", "4a", 0.2526, 0.3719, 0.0987], ["V", "4a", 0.3135, 0.0628, 0.9693], ["V", "4a", 0.4429, 0.3104, 0.7148], ["O", "4a", 0.0514, 0.1165, 0.1912], ["O", "4a", 0.068, 0.3469, 0.9228], ["O", "4a", 0.1491, 0.0799, 0.7709], ["O", "4a", 0.2529, 0.3288, 0.5703], ["O", "4a", 0.2594, 0.4041, 0.2769], ["O", "4a", 0.2826, 0.0776, 0.1304], ["O", "4a", 0.3141, 0.4564, 0.037], ["O", "4a", 0.3626, 0.2798, 0.1536], ["O", "4a", 0.3806, 0.0427, 0.4876], ["O", "4a", 0.4449, 0.1335, 0.9941], ["O", "4a", 0.4794, 0.2067, 0.6742], ["O", "4a", 0.4879, 0.3211, 0.9214]], "relaxed_in": "r²SCAN", "starting_structure": "a calculated one from the Materials Project"}, "notes_on_the_results": {"notes": ["U: V1 6.76, V2 6.78 and V3 6.75 eV. V: V–O 1.62 eV at 1.69 Å and 1.62 eV at 1.74 Å, with 1.61 to 1.64 eV at lengths between.", "Raising the d levels of one V atom drives electrons out of its shell at 0.429 per eV with the potential held, and at 0.121 once the other electrons have responded. U is roughly the difference of those two rates' reciprocals.", "Occupations of the natural d orbitals, out of 1: V1, 3.03 electrons, 0.35 × 2, 0.32, 0.26, 0.24 of each spin; V2, 3.03 electrons, 0.35 × 2, 0.31, 0.26, 0.24 of each spin; V3, 3.03 electrons, 0.34 × 3, 0.26, 0.24 of each spin.", "Band gap: U and V give 3.75 eV, the same U alone gives 3.30 eV, and plain r²SCAN gives 2.87 eV.", "Within 0.3 eV of the k-mesh's band edges, the valence band is 63% O p and 36% other orbitals, and the conduction band 48% V d, 8% O p and 44% other orbitals. Here d is counted on the 2+ ions' orbitals, and the other orbitals are all the rest, such as s bands and the other cations' empty shells."]}, "run_times": {"this_calculation": ["r²SCAN+U+V self-consistent Hubbard parameters by DFPT with ground states and bands (38 atoms, 4 k-points, 4-point q-mesh): 17 min on 60 vCPUs (AMD EPYC)."]}}